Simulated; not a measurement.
{"formula": "Nb4Mn3Ru", "space_group": "Pmmm", "property": "magnetic ground state among collinear orders", "method": {"name": "r²SCAN", "program": "dft", "known_error": "On metals of V to Ni other than oxides and halides in our tests, it told rightly whether a magnet has a net moment or is an antiferromagnet in 82 of 96, made strong magnets' net moments 14% too large on average, and gave moments to 13 of 22 that have no magnetic order. Its competing phases and elements may have used any of our builds. Put on one zero, their energies agreed within 0.13 meV per atom in nine of ten, but about one magnetic run in fifty ended in another state."}, "values": {"magnetic_order": "none", "kind_of_order_is_decided_in_this_method": true, "net_moment_μB_per_formula_unit": 0.0}, "structure": {"cell": {"a": 3.079, "b": 4.374, "c": 8.685}, "sites": [["Nb", "1a", 0, 0, 0], ["Nb", "1c", 0, 0, 0.5], ["Nb", "2r", 0, 0.5, 0.2402], ["Mn", "1f", 0.5, 0.5, 0], ["Mn", "2s", 0.5, 0, 0.2502], ["Ru", "1h", 0.5, 0.5, 0.5]], "relaxed_in": "r²SCAN", "starting_structure": "a calculated one from the Alexandria database"}, "ground_state": {"method": "r²SCAN", "program": "dft", "energy_above_hull_meV_per_atom": 84}, "notes_on_the_results": {"notes": ["This is the lowest state found from 16 collinear starts. With the two compared states relaxed and with the full k-points, this state lies 105 meV per Mn below the state whose large Mn spins are parallel."]}}